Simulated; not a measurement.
{"formula": "Ca3Cu2Zn9", "space_group": "Immm", "property": "electric field gradients and quadrupole couplings", "method": {"name": "r²SCAN", "program": "dft", "known_error": "In our tests on 74 crystals, 83 quadrupole couplings of various elements lay typically 10% from the measured ones, and within 25% four times in five, though small ones can be far off."}, "notes": ["The gradients are for atoms at rest. Vzz is the tensor's principal value of largest size. A coupling is the size of eQVzz/h, for the isotope's tabulated quadrupole moment Q (Stone, IAEA, INDC(NDS)-0833, 2021). A site's number counts its element's sites in the structure's order."], "caution": "Some of these results are doubtful; see the notes after them.", "structure": {"cell": {"a": 4.288, "b": 9.095, "c": 12.673}, "sites": [["Ca", "2a", 0, 0, 0], ["Ca", "4i", 0, 0, 0.3043], ["Cu", "4h", 0, 0.2019, 0.5], ["Zn", "2d", 0.5, 0, 0.5], ["Zn", "8l", 0, 0.2828, 0.121], ["Zn", "8l", 0, 0.3533, 0.3334]], "relaxed_in": "r²SCAN", "starting_structure": "a calculated one from the Alexandria database"}, "values": {"sites": {"Ca1": {"Vzz_1e21_V_per_m2": 1.26, "asymmetry": 0.14, "isotope": "43Ca", "quadrupole_coupling_size_MHz": 1.24, "highest_NQR_line_MHz": 0.266}, "Ca2": {"Vzz_1e21_V_per_m2": -0.85, "asymmetry": 0.97, "isotope": "43Ca", "quadrupole_coupling_size_MHz": 0.839, "highest_NQR_line_MHz": 0.162}, "Cu": {"Vzz_1e21_V_per_m2": 3.12, "asymmetry": 0.37, "Vzz_axis": "along b", "isotope": "63Cu", "quadrupole_coupling_size_MHz": 16.6, "highest_NQR_line_MHz": 8.49}, "Zn1": {"Vzz_1e21_V_per_m2": 2.14, "asymmetry": 0.36, "isotope": "67Zn", "quadrupole_coupling_size_MHz": 6.33, "highest_NQR_line_MHz": 1.85}, "Zn2": {"Vzz_1e21_V_per_m2": 5.13, "asymmetry": 0.6, "isotope": "67Zn", "quadrupole_coupling_size_MHz": 15.1, "highest_NQR_line_MHz": 4.28}, "Zn3": {"Vzz_1e21_V_per_m2": 3.57, "asymmetry": 1.0, "isotope": "67Zn", "quadrupole_coupling_size_MHz": 10.5, "highest_NQR_line_MHz": 2.79}}}, "ground_state": {"method": "r²SCAN", "program": "dft", "energy_above_hull_meV_per_atom": 27, "magnetic_order": "none"}, "notes_on_the_results": {"notes": ["By Löwdin's projections, Cu's d orbitals hold 9.80 electrons, and dxy + dx²−y² − (dxz + dyz)/2 − dz² is −0.02, with z along the axis of Vzz. These counts move charge from anions to cations, so they compare only between sites with like neighbours, and to about 0.03 electron. A positive imbalance makes Vzz more positive, but uneven p orbitals, which aren't counted, often outweigh it.", "At Ca1, Ca2, Zn1, Zn2 and Zn3, a coarser mesh of k-points may change the gradient by up to a quarter, or by 0.04 × 10²¹ V/m² where it is small.", "Where the asymmetry is near 1, Vzz's sign and axis say little."]}, "run_times": {"this_property": ["r²SCAN single point with electric field gradients, 2 runs (14 atoms): 16 s (400 k-points) and 25 s (768 k-points) on 16 vCPUs (AMD EPYC).", "r²SCAN single point (14 atoms, 400 k-points): 20 s on 16 vCPUs (AMD EPYC).", "Together these used 16 vCPU-minutes."]}}